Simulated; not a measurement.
{"formula": "C4H17N2O12P3Zn2", "space_group": "Pc", "property": "refractive index and optical absorption", "method": {"name": "r²SCAN+rVV10 by independent particles, moved to HSE06's gap, without excitons, local fields, phonons or spin–orbit coupling", "program": "dft", "known_error": "In our tests on 54 crystals with direct gaps over 1.2 eV, it missed the refractive index measured below the gap by 3% on average, while Abbe numbers were about a quarter too high, and absorption near the edge was often only half the measured."}, "notes": ["Local fields would lower the index and the absorption most for light polarised perpendicular to its layers. In our tests on four layered semiconductors, that index less the one within the layers was 0.2 to 0.6 too high, so a large birefringence may be half the real one, and a small one many times too small or of the wrong sign.", "The onsets share the error of HSE06's gap. In our tests on 19 crystals other than halides to which it gave over 6 eV, HSE06 missed the measured gap, mostly an edge of absorption, by 0.65 eV on average, and was usually too narrow.", "The remaining notes are on the crystal's structure and ground state.", "The gap in r²SCAN+rVV10 is typically 20 to 30% too narrow, by our tests."], "structure": {"cell": {"a": 11.808, "b": 5.034, "c": 15.522, "beta": 129.05}, "sites": [["N", "2a", -0.0049, 0.0183, -0.0005], ["N", "2a", 0.4987, 0.2514, 0.6627], ["H", "2a", 0.0285, 0.0422, 0.576], ["H", "2a", 0.0109, 0.297, 0.2694], ["H", "2a", 0.0809, 0.0153, 0.9157], ["H", "2a", 0.1963, 0.3554, 0.5671], ["H", "2a", 0.1644, 0.2431, 0.0267], ["H", "2a", 0.2927, 0.0987, 0.6653], ["H", "2a", 0.3053, 0.2853, 0.2864], ["H", "2a", 0.3214, 0.2793, 0.4924], ["H", "2a", 0.3731, -0.0453, 0.5476], ["H", "2a", 0.4958, 0.4397, 0.6887], ["H", "2a", 0.5347, 0.1179, 0.7258], ["H", "2a", 0.5743, 0.2545, 0.6499], ["H", "2a", 0.6797, 0.2244, 0.2823], ["H", "2a", 0.8101, 0.2272, 0.9542], ["H", "2a", 0.9738, 0.4176, 0.0264], ["H", "2a", 0.9256, 0.1258, 0.4431], ["H", "2a", 0.8781, 0.3265, 0.8839], ["Zn", "2a", 0.4789, 0.1799, 0.9263], ["Zn", "2a", 0.8366, 0.208, 0.6241], ["C", "2a", 0.1224, 0.0415, 0.0009], ["C", "2a", 0.2418, 0.1567, 0.5798], ["C", "2a", 0.3551, 0.1556, 0.5625], ["C", "2a", 0.9078, 0.2669, 0.9633], ["P", "2a", 0.1573, 0.4295, 0.7745], ["P", "2a", 0.5756, 0.3159, 0.3728], ["P", "2a", 0.7423, 0.2845, 0.1784], ["O", "2a", 0.0341, 0.269, 0.6753], ["O", "2a", 0.0979, 0.4106, 0.3258], ["O", "2a", 0.2055, 0.3672, 0.2262], ["O", "2a", 0.2834, 0.269, 0.8686], ["O", "2a", 0.4598, 0.1859, 0.3774], ["O", "2a", 0.543, 0.2435, 0.2625], ["O", "2a", 0.5649, 0.3814, 0.877], ["O", "2a", 0.5922, 0.1753, 0.0855], ["O", "2a", 0.7284, 0.2112, 0.4675], ["O", "2a", 0.751, 0.4126, 0.6748], ["O", "2a", 0.7747, 0.2086, 0.2906], ["O", "2a", 0.863, 0.1541, 0.1817]], "relaxed_in": "r²SCAN+rVV10", "starting_structure": "a measured one from the Crystallography Open Database"}, "values": {"refractive_index_at_long_wavelengths": 1.57, "electronic_permittivity": 2.47, "refractive_index_at_589_nm": 1.58, "refractive_index_at_589_nm_by_polarisation": {"at 8° from c": 1.57, "along b": 1.58, "nearly perpendicular to the bc plane": 1.6}, "birefringence_at_long_wavelengths": 0.024, "birefringence_at_589_nm": 0.025, "abbe_number": 79, "onset_of_direct_absorption_at_1_per_μm_eV": 7.27, "onset_above_band_gap_eV": 0.61, "onset_of_direct_absorption_at_10_per_μm_eV": 7.97, "direct_absorption_at_589_nm_per_μm": 0, "efficiency_of_an_ideal_solar_cell_0.5_μm_thick_by_direct_absorption_percent": 0.0}, "ground_state": {"method": "r²SCAN+rVV10", "program": "dft", "energy_above_hull_meV_per_atom": 43, "magnetic_order": "none"}, "notes_on_the_results": {"notes": ["Every transition is moved up by 1.35 eV, which makes the least direct gap 6.72 eV, as in HSE06. The band gap in HSE06 is 6.66 eV, and without phonons nothing is absorbed between the two.", "The transition across r²SCAN+rVV10's least direct gap, at Γ, is forbidden or nearly so: its Kane energy 2|p|²/m is under 0.01 eV. The first transition at that point whose mean Kane energy is 1 eV or more lies 1.86 eV higher.", "Direct absorption that is under 1 per μm, but can still matter in a thick piece, begins at the least direct gap of 6.72 eV.", "Some polarisation reaches 1 per μm at 7.15 eV, and at 7.39 eV all of them do, a spread of 0.24 eV. The first polarisation lies at 7° from c and the last along b, 90° apart."]}, "run_times": {"this_property": ["HSE06 single point with band energies (80 atoms, 8 k-points, bands at 5 k-points): 48 s on 32 vCPUs (AMD EPYC).", "r²SCAN+rVV10 single point with independent-particle optics (80 atoms, 24 k-points, 12-point k-mesh for the optics, 336 bands, k·p interpolation between the k-points): 72 s on 16 vCPUs (AMD EPYC).", "r²SCAN+rVV10 single point with independent-particle optics (80 atoms, 24 k-points, 1 k-point for the optics, 125 empty bands): 64 s on 16 vCPUs (AMD EPYC).", "Together these used 62 vCPU-minutes."]}}